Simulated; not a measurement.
{"formula": "Cd2Sn2Sb3P", "space_group": "C2", "property": "effective masses", "method": {"name": "HSE06 with spin–orbit coupling and without phonons, as the bare bands' conductivity masses, averaged over each edge's carriers at 300 K", "program": "dft"}, "caution": "Some of these results are doubtful; see the notes after them.", "structure": {"cell": {"a": 13.969, "b": 6.405, "c": 6.342, "beta": 116.16}, "sites": [["Cd", "4c", 0.1146, 0, 0.8412], ["Sn", "4c", 0.121, 0.4641, 0.3846], ["Sb", "2a", 0, 0.7269, 0], ["Sb", "4c", 0.2497, 0.7255, 0.7581], ["P", "2b", 0, 0.2409, 0.5]], "relaxed_in": "r²SCAN+rVV10", "starting_structure": "a calculated one from the Open Quantum Materials Database"}, "values": {"electron_mass_mₑ": 0.037, "electron_mass_in_the_lightest_direction_mₑ": 0.032, "electron_mass_in_the_heaviest_direction_mₑ": 0.042, "electron_density_of_states_mass_mₑ": 0.029, "effective_density_of_conduction_states_at_300_K_per_cm3": 1.2e+17, "hole_mass_mₑ": 0.27, "hole_mass_in_the_lightest_direction_mₑ": 0.15, "hole_mass_in_the_heaviest_direction_mₑ": 0.61, "hole_density_of_states_mass_mₑ": 0.26, "effective_density_of_valence_states_at_300_K_per_cm3": 3.3e+18}, "ground_state": {"method": "r²SCAN+rVV10", "program": "dft", "energy_above_hull_meV_per_atom": 17, "magnetic_order": "none"}, "notes_on_the_results": {"notes": ["Electrons at 300 K, from the DFT code's levels in HSE06, with spin–orbit coupling. The sums are on a k-mesh of 304,128 points, calculated only where there are carriers. HSE06's levels were found at 154 distinct points, and give a gap of 0.20 eV. The electrons lie in one valley at Γ.", "Over all their valleys, the conductivity mass is 0.032 mₑ at 20° from a, 0.038 along b and 0.042 at 20° from the normal to the ab plane, with a harmonic mean of 0.037. The density-of-states mass is 0.029 mₑ, and so the complexity factor is 0.7, which is that mass over the conductivity mass's harmonic mean in all three directions, both unrounded, to the power 3/2. Among the calculated states within 0.1 eV of the edge, the next band lies at least 1.16 eV higher at the same wavevector. At the centre of the edge's valley, the two are 1.29 eV apart.", "By our limits, HSE06 was made self-consistent on a thinned k-mesh here. In our tests such a mesh left light masses up to 7% off where the direct gap was under 0.8 eV.", "The least direct gap is only 0.20 eV. Light masses often go nearly as that gap, and then share HSE06's error in it. Their mean at 300 K can be well above the mass at the edge itself.", "Holes at 300 K, from the DFT code's levels in HSE06, with spin–orbit coupling. The sums are on a k-mesh of 84,672 points, calculated only where there are carriers. HSE06's levels were found at 943 distinct points, and give a gap of 0.21 eV. The holes lie in one valley at Γ.", "Over all their valleys, the conductivity mass is 0.15 mₑ at 13° from a, 0.39 along b and 0.61 at 13° from the normal to the ab plane, with a harmonic mean of 0.27. The density-of-states mass is 0.26 mₑ, and so the complexity factor is 0.9, which is that mass over the conductivity mass's harmonic mean in all three directions, both unrounded, to the power 3/2. Among the calculated states within 0.1 eV of the edge, the next band lies at least 0.06 eV lower at the same wavevector. At the centre of the edge's valley, the two are 0.09 eV apart.", "The least direct gap is only 0.22 eV. Light masses often go nearly as that gap, and then share HSE06's error in it. Their mean at 300 K can be well above the mass at the edge itself.", "The remaining notes are on the crystal's structure and ground state.", "In r²SCAN+rVV10, a gap as narrow as this crystal's is often half the real one, or less."], "on_the_method": {"known_error": "We have no test on so narrow a gap, and in our tests on 15 crystals without moments and with gaps over 1 eV, HSE06's electron masses were typically 10% from the measured ones, while holes' are less sure."}}, "run_times": {"this_property": ["HSE06 single point with band energies, 3 runs (8 atoms, 60 k-points): from 95 s (bands at 1 k-point) to 2.3 min (bands at 5 k-points) on 16 vCPUs (AMD EPYC), summing to 5.7 min.", "r²SCAN single point with band energies, 2 runs (8 atoms, 24 k-points, bands at 92 k-points): 36 to 37 s each on 4 vCPUs (AMD EPYC).", "r²SCAN+SOC single point with band energies, 4 runs (8 atoms, 24 k-points, bands at 46 k-points): 47 to 61 s each on 16 vCPUs (AMD EPYC), summing to 3.4 min.", "HSE06+SOC single point with band energies, 107 runs (8 atoms, 32 k-points): from 7.9 min (bands at 1 k-point) to 2.1 h (bands at 12 k-points) on 16 vCPUs, summing to 149 h.", "Together these used 2386 vCPU-hours."]}}